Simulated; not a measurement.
{"formula": "Bi2VSe4", "space_group": "C2/m", "property": "band gap", "method": {"name": "HSE06, without phonons or spin–orbit coupling", "program": "dft", "known_error": "In our tests on 44 magnetic insulators of 3d metals, HSE06 missed the measured gap, mostly an edge of absorption, by 0.7 eV on average, and was usually too wide."}, "notes": ["The least direct gap is taken within one spin.", "Spin–orbit coupling, which is left out, may narrow or close this gap.", "In our tests on 266 insulators with bismuth, it took 0.45 eV off the gap in the median, and up to 1.7.", "HSE06's band edges were sought on its k-mesh, at points where the ground state's bands lie at or near their edges, and where its own levels pointed to a narrower gap. So a place that symmetry doesn't fix is usually taken from those bands, and is only rough.", "HSE06 can open a false gap in a magnetic chalcogenide, pnictide or intermetallic compound of V, Cr, Fe, Co or Ni that is really a metal, or make a real gap far too wide: in one of our tests three times the measured one.", "HSE06 with spin–orbit coupling isn't set up here for magnets.", "Coordinates of k are in the reciprocal axes of the conventional cell.", "The remaining notes are on the crystal's structure and ground state.", "The ground state's two gaps alone don't show whether spin–orbit coupling has inverted the bands.", "r²SCAN+rVV10 can choose the wrong magnetic order, or give one to a crystal that really has none."], "caution": "The crystal's structure or ground state is in some doubt; see the notes after the results.", "values": {"band_gap_eV": 1.3, "gap_type": "between opposite spins", "valence_top_at": "zone-boundary point k = (1, 0, 0)", "conduction_bottom_at": "near k = (0.82, 0, −0.81)", "least_direct_gap_eV": 1.32, "least_direct_gap_at": "near k = (0.82, 0, −0.81)", "band_gap_with_spin_orbit_eV": null}, "structure": {"cell": {"a": 13.018, "b": 4.021, "c": 15.328, "beta": 114.78}, "sites": [["Bi", "4i", 0.152, 0, 0.371], ["Bi", "4i", 0.209, 0, 0.8574], ["V", "2a", 0, 0, 0], ["V", "2d", 0, 0.5, 0.5], ["Se", "4i", 0.1496, 0, 0.5535], ["Se", "4i", 0.1593, 0, 0.1739], ["Se", "4i", 0.3872, 0, 0.0377], ["Se", "4i", 0.4873, 0, 0.3213]], "relaxed_in": "r²SCAN+rVV10", "starting_structure": "a guess, made by putting other elements into another crystal's structure, and relaxing or resizing it with learned potentials"}, "ground_state": {"method": "r²SCAN+rVV10", "program": "dft", "energy_above_hull_meV_per_atom": 39, "band_gap_eV": 0.47, "band_gap_with_spin_orbit_eV": 0.13, "magnetic_order": "ferromagnetic", "kind_of_order_is_decided_in_this_method": false}, "notes_on_the_results": {"notes": ["The valence top is in the majority spin, and the conduction bottom in the other.", "At their nearest, the two edges' k-points lie 0.10 Å⁻¹ apart.", "The remaining notes are on the crystal's structure and ground state.", "The magnetic order is undecided, since the lowest states are too close to rank with confidence.", "The gap depends on the order: in r²SCAN+rVV10 and on the same k-points, another state, with opposed spins and no net moment, has a gap that is 0.06 eV wider."]}, "run_times": {"this_property": ["HSE06 single point with band energies (14 atoms, 25 k-points, bands at 12 k-points, spin-polarised): 71 s on 16 vCPUs (AMD EPYC)."]}}